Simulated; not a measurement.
{"material": "amorphous SiO₂/largely crystalline HfO₂ with an oxide layer of 75% Th and 25% Al", "family": "dipole layers between amorphous silica and largely crystalline hafnia", "design": {"dopant": "Th", "codopant": "Al", "share": 25}, "added_cations_1e14_per_cm2": {"Al": 1.81, "Th": 5.44}, "method": "Learned potentials made this structure. NEP89 quenched the two films, and PET-MAD relaxed them, and then, with every mass set to 25 u, melted the middle of the stack at 5000 K, held it at 3200 K for 4.5 ps, cooled it to 1400 K in 9 ps and then to 100 K, and relaxed it. r²SCAN at 500 eV (PAW, Γ point, dipole correction) then relaxed it for up to 12 steps, towards 0.12 eV/Å. Atoms tagged 0 stayed where the potentials put them, and those tagged 2 moved as one body. The undoped stacks' and crystalline oxides' values were calculated beforehand in the DFT code, with the same PAW files. A threshold shift is the vacuum step of a blank, which is the same stack with a layer of HfO₂, less this stack's.", "check_against_measurements": "This method missed its check: for six elements, differences between mean shifts were 0.32 V off, where 0.25 was allowed and predicting no change gives 0.44. That supports a large change's direction, and not its size. The other quantities are unchecked. Measured with Al alone, in other stacks: +40 mV for each 10¹⁴/cm² (Suarez-Segovia et al., IEEE Electron Device Letters), and +0.12 V for 0.56 nm of its oxide (Zheng et al., IEEE Transactions on Electron Devices, 2022). No measured shift was compared for Th.", "limits": "There is no silicon channel, gate metal or fixed charge, and the layer was put at the interface by hand. The potentials have no explicit long-range electrostatics. PET-MAD's energies favour large dipoles more than r²SCAN's do, so it probably exaggerates differences between layers. The slab's free faces can set its gap. The melt's height is fixed by an assumed volume for each oxide, which the added thickness mostly repeats.", "note": "This is one small glass. Its step scatters from glass to glass by 0.6 to 1.2 V, depending on the layer, so only the mean of many is a prediction. A state's shares are as the DFT code divides it among the atoms, and another division would give other shares.", "zero_of_the_shifts": "The blank only adds HfO₂ to HfO₂, which should shift nothing, yet its vacuum step lies 0.26 ± 0.05 V from that of the stack with no layer, for an unknown cause. So the zero of these shifts is unsure by about that much, and those from the blank were mostly more negative than the measured ones. This layer's mean shift is negative from the blank and positive from the stack with no layer, so the calculation doesn't show which way it moves a threshold.", "threshold_shift_of_all_cells_V": {"mean": -0.252, "standard_error": 0.064, "cells": 127, "mean_from_the_stack_with_no_layer": 0.019}, "r2SCAN": {"vacuum_step_hafnia_less_silica_eV": -1.567, "slab_gap_eV": 3.503, "highest_filled_state_shares": {"Si": 0.02, "O": 0.93, "Hf": 0.0, "Th": 0.04, "Al": 0.0}, "lowest_empty_state_shares": {"Si": 0.0, "O": 0.49, "Hf": 0.51, "Th": 0.0, "Al": 0.0}, "threshold_shift_V": 0.407, "largest_force_left_eV_per_angstrom": 0.112, "dopants": {"Al": {"effective_coordination_number": 4.34, "oxygen_bond_angstrom": 1.805, "share_of_its_oxygens_on_Si": 0.67, "share_of_its_oxygens_on_Hf": 0.33}, "Th": {"effective_coordination_number": 5.39, "oxygen_bond_angstrom": 2.31, "share_of_its_oxygens_on_Si": 0.55, "share_of_its_oxygens_on_Hf": 0.52}}, "Si_O_Si_bridges": 36, "oxygens_on_one_Si": 24, "O_O_bonds": 0}, "structure_from_the_learned_potentials": {"cell_angstrom": [10.5, 10.5, 30.0], "elements": "Si Si O O Si O Si O Si Si O O O O O O Si O O Si O O Si O O O O O Si O O O O Si O O Si Si O O Si O Si Si O O Si Si O O O O O O Si O O O O O O O Si O O Si O Si Si O O Si O O O O O O Hf O Hf O O O Hf O O O O O O O Hf O O Hf O O O Hf O Hf Hf Hf Hf O Hf O Hf Hf O Hf O O O O O Hf O O Hf Hf O O Hf Hf O O O O O O O O O Hf Hf O O O Hf O Hf Hf O O O O O O O O Th Th O O O Th O Th Th Al Al O Th O O", "tags": "01010000111000011101111001001111111001100001110001010110001110011110111022211112211121111122122211112122122121122121211221212111121112221121111211111111111111111111111", "positions_angstrom": [[4.026, 0.804, 6.151], [8.189, 2.972, 12.13], [7.85, 9.579, 5.305], [7.857, 6.68, 9.837], [6.425, 9.243, 6.063], [7.815, 1.216, 8.519], [9.622, 6.257, 5.98], [5.628, 2.714, 8.799], [7.258, 8.042, 10.482], [2.809, 2.507, 10.533], [2.58, 7.492, 14.272], [0.784, 2.546, 5.46], [5.471, 4.987, 5.512], [0.204, 5.222, 5.28], [9.85, 6.064, 7.599], [5.737, 5.179, 9.717], [7.206, 2.547, 9.218], [5.641, 8.215, 10.365], [6.724, 6.075, 7.572], [7.159, 5.476, 8.99], [10.445, 4.594, 9.849], [3.655, 3.86, 10.224], [4.716, 10.421, 15.08], [9.876, 7.841, 5.634], [8.093, 5.905, 5.471], [7.77, 4.52, 12.182], [2.8, 4.302, 5.4], [1.184, 4.244, 7.473], [8.633, 0.413, 18.487], [8.147, 9.877, 13.981], [1.539, 6.311, 9.103], [2.143, 2.078, 9.129], [1.775, 3.088, 11.604], [4.76, 4.075, 9.069], [7.652, 8.215, 12.026], [3.598, 0.368, 7.685], [8.024, 10.09, 8.429], [2.641, 10.409, 11.225], [8.359, 9.407, 17.869], [4.524, 2.376, 5.995], [1.084, 0.961, 5.764], [5.212, 10.276, 5.679], [9.383, 9.387, 5.875], [6.962, 1.743, 16.604], [0.203, 6.469, 12.736], [3.675, 1.22, 11.033], [1.238, 4.073, 5.861], [2.177, 0.593, 8.474], [4.113, 4.438, 7.652], [10.289, 1.195, 14.172], [6.049, 7.687, 5.664], [3.359, 6.683, 10.971], [2.629, 0.649, 5.283], [7.965, 9.443, 9.911], [9.145, 0.274, 14.85], [6.734, 9.429, 7.665], [9.28, 9.691, 7.48], [1.032, 0.646, 7.351], [9.747, 2.684, 12.053], [0.528, 6.315, 17.69], [2.063, 10.053, 9.709], [10.432, 10.447, 5.182], [4.257, 4.004, 6.095], [10.109, 9.928, 15.87], [7.878, 4.002, 8.859], [2.352, 4.074, 14.901], [1.672, 2.833, 14.101], [0.467, 5.274, 8.493], [4.391, 7.798, 11.39], [6.678, 6.865, 14.905], [3.752, 4.902, 14.617], [6.55, 6.152, 5.978], [5.497, 9.769, 24.006], [7.962, 8.35, 22.663], [2.947, 9.893, 24.119], [1.157, 2.734, 20.389], [8.793, 4.772, 14.791], [0.226, 1.047, 22.074], [8.263, 8.345, 19.87], [10.47, 9.921, 24.162], [9.798, 1.346, 23.809], [5.675, 0.798, 16.148], [1.727, 6.197, 20.376], [7.886, 6.518, 20.787], [9.566, 4.684, 23.676], [6.63, 7.647, 18.884], [8.837, 4.633, 18.631], [3.708, 7.365, 19.579], [0.191, 3.56, 17.021], [0.253, 4.744, 22.041], [3.058, 6.55, 24.047], [7.987, 4.498, 22.492], [5.243, 1.983, 20.23], [0.562, 3.009, 23.956], [8.431, 6.376, 24.137], [6.718, 9.954, 22.436], [1.603, 9.784, 20.386], [5.139, 8.861, 15.227], [5.324, 5.259, 21.877], [5.121, 8.753, 19.731], [5.526, 1.294, 22.2], [7.393, 4.703, 19.921], [4.202, 8.232, 23.558], [1.892, 3.005, 22.43], [6.441, 7.789, 16.761], [2.714, 8.26, 22.143], [1.603, 9.956, 22.513], [7.377, 2.22, 10.809], [4.254, 1.046, 23.81], [0.645, 0.921, 19.778], [0.226, 8.166, 22.124], [9.624, 8.025, 23.714], [0.371, 6.436, 24.018], [5.383, 8.28, 21.846], [2.792, 4.798, 22.203], [1.488, 8.81, 17.6], [5.779, 1.736, 24.818], [9.698, 5.266, 16.399], [6.978, 2.902, 20.564], [8.649, 2.956, 24.518], [6.928, 6.324, 22.62], [3.842, 5.246, 20.236], [8.037, 0.866, 23.088], [8.361, 6.929, 17.025], [4.321, 4.933, 23.712], [4.43, 6.954, 14.54], [4.766, 2.219, 18.239], [5.057, 9.264, 17.754], [10.104, 7.991, 19.282], [3.478, 3.01, 23.881], [3.902, 3.226, 20.733], [2.94, 4.648, 18.587], [6.599, 3.278, 16.482], [5.55, 6.762, 23.994], [2.732, 1.142, 22.289], [1.685, 6.46, 22.449], [10.078, 8.228, 17.058], [7.319, 1.311, 18.18], [6.01, 4.289, 24.498], [6.856, 9.787, 20.422], [3.963, 0.49, 17.77], [5.588, 4.969, 19.124], [1.671, 8.027, 19.351], [6.839, 2.803, 23.578], [4.903, 6.539, 16.656], [5.036, 0.39, 13.592], [8.289, 1.272, 15.828], [2.064, 1.042, 18.231], [10.008, 1.175, 18.043], [3.273, 0.293, 15.774], [5.134, 7.297, 12.74], [1.473, 0.439, 12.175], [1.054, 1.57, 16.185], [8.259, 6.332, 13.395], [9.192, 0.046, 19.989], [7.482, 1.943, 13.198], [2.801, 3.198, 16.226], [4.668, 4.292, 17.02], [4.315, 0.138, 19.808], [1.527, 5.49, 11.132], [0.617, 4.569, 19.149], [1.017, 6.766, 14.276], [0.725, 1.994, 12.73], [3.606, 9.206, 11.692], [6.809, 0.103, 12.403], [10.129, 7.196, 15.272], [1.19, 5.188, 15.107]]}, "structure_after_r2SCAN": {"cell_angstrom": [10.5, 10.5, 30.0], "elements": "Si Si O O Si O Si O Si Si O O O O O O Si O O Si O O Si O O O O O Si O O O O Si O O Si Si O O Si O Si Si O O Si Si O O O O O O Si O O O O O O O Si O O Si O Si Si O O Si O O O O O O Hf O Hf O O O Hf O O O O O O O Hf O O Hf O O O Hf O Hf Hf Hf Hf O Hf O Hf Hf O Hf O O O O O Hf O O Hf Hf O O Hf Hf O O O O O O O O O Hf Hf O O O Hf O Hf Hf O O O O O O O O Th Th O O O Th O Th Th Al Al O Th O O", "tags": "01010000111000011101111001001111111001100001110001010110001110011110111022211112211121111122122211112122122121122121211221212111121112221121111211111111111111111111111", "positions_angstrom": [[4.026, 0.804, 6.151], [8.284, 2.892, 12.206], [7.85, 9.579, 5.305], [7.863, 6.65, 9.838], [6.425, 9.243, 6.063], [7.815, 1.216, 8.519], [9.622, 6.257, 5.98], [5.628, 2.714, 8.799], [7.322, 8.005, 10.533], [2.808, 2.467, 10.6], [2.862, 7.295, 14.6], [0.784, 2.546, 5.46], [5.471, 4.987, 5.512], [0.204, 5.222, 5.28], [9.85, 6.064, 7.599], [5.721, 5.168, 9.723], [7.22, 2.544, 9.246], [5.698, 8.174, 10.559], [6.724, 6.075, 7.572], [7.142, 5.463, 8.987], [10.461, 4.574, 9.855], [3.631, 3.826, 10.224], [4.905, 10.121, 15.457], [9.876, 7.841, 5.634], [8.093, 5.905, 5.471], [7.962, 4.471, 12.272], [2.8, 4.302, 5.4], [1.184, 4.244, 7.473], [8.888, 0.064, 18.813], [8.425, 9.707, 14.128], [1.567, 6.289, 9.118], [2.111, 2.046, 9.204], [1.833, 3.034, 11.744], [4.747, 4.059, 9.072], [7.83, 8.124, 12.055], [3.598, 0.368, 7.685], [8.024, 10.09, 8.429], [2.672, 10.361, 11.25], [8.65, 9.051, 18.204], [4.524, 2.376, 5.995], [1.084, 0.961, 5.764], [5.212, 10.276, 5.679], [9.383, 9.387, 5.875], [7.164, 1.411, 16.962], [0.43, 6.391, 12.933], [3.689, 1.184, 11.08], [1.238, 4.073, 5.861], [2.177, 0.593, 8.474], [4.113, 4.438, 7.652], [10.503, 1.018, 14.48], [6.049, 7.687, 5.664], [3.457, 6.598, 11.208], [2.629, 0.649, 5.283], [7.964, 9.409, 9.91], [9.377, 0.028, 15.118], [6.734, 9.429, 7.665], [9.28, 9.691, 7.48], [1.032, 0.646, 7.351], [9.826, 2.489, 12.277], [0.676, 5.96, 17.899], [2.11, 10.035, 9.719], [10.432, 10.447, 5.182], [4.257, 4.004, 6.095], [10.319, 9.686, 16.17], [7.87, 4.001, 8.848], [2.617, 3.836, 15.084], [1.94, 2.577, 14.301], [0.467, 5.274, 8.493], [4.454, 7.763, 11.595], [6.925, 6.728, 15.063], [4.002, 4.668, 14.806], [6.55, 6.152, 5.978], [5.524, 9.447, 24.483], [7.99, 8.028, 23.14], [2.974, 9.57, 24.596], [1.209, 2.474, 20.805], [9.009, 4.639, 14.811], [0.278, 0.766, 22.569], [8.46, 7.984, 20.299], [10.497, 9.598, 24.639], [9.826, 1.024, 24.286], [5.854, 0.472, 16.558], [1.813, 5.841, 20.811], [7.89, 6.228, 21.274], [9.593, 4.361, 24.153], [6.905, 7.338, 19.194], [9.008, 4.12, 19.478], [3.859, 7.038, 20.077], [0.266, 3.308, 17.196], [0.293, 4.436, 22.573], [3.086, 6.228, 24.524], [8.014, 4.176, 22.969], [5.259, 1.647, 20.708], [0.59, 2.687, 24.433], [8.459, 6.053, 24.614], [6.746, 9.632, 22.913], [1.697, 9.514, 20.871], [5.323, 8.565, 15.641], [5.372, 4.89, 22.367], [5.35, 8.374, 20.102], [5.554, 0.972, 22.677], [7.503, 4.277, 20.61], [4.229, 7.91, 24.034], [1.919, 2.683, 22.907], [6.706, 7.452, 17.041], [2.742, 7.937, 22.62], [1.63, 9.634, 22.99], [7.498, 2.247, 10.83], [4.281, 0.724, 24.287], [0.835, 0.66, 20.139], [0.241, 7.835, 22.577], [9.651, 7.703, 24.191], [0.399, 6.113, 24.495], [5.406, 7.984, 22.313], [2.819, 4.475, 22.679], [1.656, 8.502, 18.136], [5.807, 1.414, 25.295], [10.033, 5.04, 16.367], [7.003, 2.462, 21.17], [8.676, 2.633, 24.995], [6.955, 6.002, 23.096], [3.923, 4.902, 20.701], [8.065, 0.543, 23.565], [8.624, 6.561, 17.205], [4.348, 4.611, 24.188], [4.703, 6.704, 14.769], [4.928, 1.877, 18.681], [5.206, 8.894, 18.159], [10.277, 7.513, 19.692], [3.505, 2.688, 24.357], [3.906, 2.881, 21.199], [3.118, 4.34, 18.989], [6.771, 2.949, 16.888], [5.578, 6.44, 24.47], [2.759, 0.819, 22.765], [1.712, 6.138, 22.926], [10.329, 7.902, 17.4], [7.559, 0.936, 18.503], [6.037, 3.966, 24.975], [7.034, 9.379, 20.901], [4.147, 0.131, 18.181], [5.731, 4.585, 19.651], [1.824, 7.744, 19.907], [6.866, 2.481, 24.055], [5.24, 6.156, 16.921], [5.236, 0.086, 13.971], [8.425, 0.975, 16.064], [2.254, 0.786, 18.602], [10.228, 0.898, 18.384], [3.462, 0.011, 16.161], [5.219, 7.353, 12.97], [1.508, 0.351, 12.234], [1.274, 1.325, 16.476], [8.488, 6.267, 13.492], [9.406, -0.303, 20.323], [7.494, 1.886, 13.253], [2.962, 3.04, 16.494], [4.862, 3.976, 17.487], [4.482, -0.246, 20.223], [1.581, 5.432, 11.14], [0.739, 4.268, 19.37], [1.3, 6.609, 14.458], [0.854, 1.876, 12.93], [3.622, 9.164, 11.77], [6.956, -0.063, 12.638], [10.464, 7.024, 15.522], [1.419, 4.956, 15.207]]}, "run_times": ["melt and quench of 2 cells with the learned potential PET-MAD, 64 runs (167 atoms): 3,600 to 5,682 s each on 4 vCPUs (AMD EPYC).", "r²SCAN relaxation, 127 runs (167 atoms): 162 to 1,112 s each on 16 vCPUs (AMD EPYC, Intel Xeon).", "HSE06 single point, 4 runs (167 atoms): 688 to 862 s each on 16 vCPUs (AMD EPYC, Intel Xeon)."]}